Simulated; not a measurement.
{"formula": "Sr4NiCoFe2O12", "space_group": "Cm", "property": "magnetic ground state among collinear orders", "method": {"name": "r²SCAN+U (U = 2.4 eV on Ni, 2.3 eV on Co and 2.5 eV on Fe)", "program": "dft", "known_error": "On oxides and halides with a U in our tests, it told rightly whether a magnet has a net moment or is an antiferromagnet in 158 of 184, missed measured ordered moments by 0.3 μB on average, and gave an order to 10 of 11 that really have none. Its competing phases and elements may have used any of our builds. Put on one zero, their energies agreed within 0.13 meV per atom in nine of ten, but about one magnetic run in fifty ended in another state."}, "notes": ["The moments are spins alone, and a site's is that within a sphere whose radius is about 0.4 of its atom's shortest bond.", "A label such as Fe2 counts that element's sites, in the structure's order.", "The polarisation is averaged over about 0.1 eV.", "Moments that are too large can reverse the polarisation's sign, as they do in iron.", "With a U, an order of the d orbitals can distort a crystal far more than it really does."], "caution": "Some of these results are doubtful; see the notes after them.", "values": {"magnetic_order": "ferromagnetic", "kind_of_order_is_decided_in_this_method": true, "net_moment_μB_per_formula_unit": 11.09, "magnetisation_T": 0.57, "site_moments_μB": {"Ni": 1.22, "Co": 2.39, "Fe2": 3.24, "Fe1": 3.3, "O3": 0.15, "O5": -0.04, "O1": -0.04, "O6": 0.03, "O7": -0.15, "O2": 0.14}, "spin_polarisation_at_fermi_level_percent": 30, "list_of_orders": [{"order": "parallel spins", "energy_meV_per_magnetic_atom": 0}, {"order": "spins opposed in half of the Co–Ni pairs at 3.76 Å, half of the Fe1–Ni pairs at 3.79 Å, half of the Co–Fe2 pairs at 3.81 Å and half of the Fe1–Fe2 pairs at 3.83 Å", "energy_meV_per_magnetic_atom": 49}, {"order": "spins opposed in none of the Co–Ni pairs at 3.76 Å, none of the Fe1–Ni pairs at 3.79 Å, all of the Co–Fe2 pairs at 3.81 Å and none of the Fe1–Fe2 pairs at 3.83 Å", "energy_meV_per_magnetic_atom": 71}, {"order": "Co opposed to Fe (spins opposed in all of the Co–Ni pairs at 3.76 Å, none of the Fe1–Ni pairs at 3.79 Å, all of the Co–Fe2 pairs at 3.81 Å and none of the Fe1–Fe2 pairs at 3.83 Å)", "energy_meV_per_magnetic_atom": 165}, {"order": "Co opposed to Fe (spins opposed in none of the Co–Ni pairs at 3.76 Å, all of the Fe1–Ni pairs at 3.79 Å, all of the Co–Fe2 pairs at 3.81 Å and none of the Fe1–Fe2 pairs at 3.83 Å)", "energy_meV_per_magnetic_atom": 170}]}, "structure": {"cell": {"a": 9.358, "b": 5.439, "c": 9.347, "beta": 108.57}, "sites": [["Sr", "2a", 0, 0, 0], ["Sr", "2a", 0.2452, 0, 0.7514], ["Sr", "2a", 0.4952, 0, 0.4964], ["Sr", "2a", 0.7497, 0, 0.2447], ["Ni", "2a", 0.3757, 0, 0.124], ["Co", "2a", 0.6227, 0, 0.8756], ["Fe", "2a", 0.1229, 0, 0.3699], ["Fe", "2a", 0.8716, 0, 0.6224], ["O", "2a", 0.2529, 0, 0.2538], ["O", "2a", 0.5041, 0, 0.9929], ["O", "2a", 0.7328, 0, 0.748], ["O", "2a", 0.9945, 0, 0.497], ["O", "4b", 0.0035, 0.2462, 0.2502], ["O", "4b", 0.245, 0.2512, 0.5007], ["O", "4b", 0.2506, 0.2483, 0.998], ["O", "4b", 0.4873, 0.2577, 0.7454]], "relaxed_in": "r²SCAN+U (U = 2.4 eV on Ni, 2.3 eV on Co and 2.5 eV on Fe)", "starting_structure": "a calculated one from the Materials Project"}, "ground_state": {"method": "r²SCAN+U", "program": "dft", "energy_above_hull_meV_per_atom": 47}, "notes_on_the_results": {"notes": ["By their coarse meshes of k-points, the list's energies can be several meV off.", "The crystal's relaxation began in space group R3m with 20 atoms in the primitive cell, and didn't keep that symmetry.", "The pairs that O bridges at over 140° are Co–O–Ni at 3.76 Å (179°) and 3.86 Å (178°); Fe–O–Ni at 3.79 Å (177°) and 3.83 Å (179°); Co–O–Fe at 3.81 Å (175°) and 3.87 Å (177°); and Fe–O–Fe at 3.83 Å (179°) and 3.86 Å (177°).", "This is the lowest state found from 36 collinear starts. The list's distances and energies, per Ni or Co or Fe atom, are from rougher runs with fewer k-points, on the structure relaxed from parallel spins. An order that turns over less often, as with two layers up and two down, or unevenly, as with one spin in four, lies closer to parallel spins, at +49 meV per Ni or Co or Fe atom in the rougher runs, but isn't counted as the best other state. The list leaves out further states, from +82 up.", "The electrons with a U may settle in several states, and this is the lowest that a search found in this cell. The orbitals with a U have less symmetry than the starting structure, and the atoms were free to follow. A run that starts from free atoms' orbitals, with high parallel spins, ends instead in another metallic state. That lies 14 meV per atom above the lowest state that a search of the orbitals finds, with both on a starting guess that a learned potential had relaxed and DFT hadn't.", "The minority spin has a gap of 0.88 eV, with the Fermi level within 0.05 eV of its lower edge.", "The crystal comes out as a metal with its U, which suits insulators: a U favours moments, and an order of charges or orbitals that would open a gap can be missed."]}}